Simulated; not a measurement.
{"formula": "YPd4Zn2Al", "space_group": "R-3m", "property": "orbital make-up of the electronic states", "method": {"name": "r²SCAN, with Löwdin's projections of the states", "program": "our DFT code", "known_error": "In our tests on 61 crystals, our DFT code and VASP agreed within 0.05 eV on a centre and 1 point on a share nine times in ten, but another choice of orbitals often changes a share by 10 to 60% of itself, and typically moves a centre by 0.1 eV, or by 0.3 for an early metal's d and 0.7 for a metal's p."}, "notes": ["Our DFT code projects the states on free atoms' orbitals, made orthogonal by Löwdin's method, and our own script averages over energy, so counts and shares are approximate.", "A shell's centre is the mean energy of the middle 80% of its filled states, over all its element's atoms, and its marks are the means around their 10% and 90% points. Its count includes its share of the bonds, so a formally empty shell has one too.", "In our tests against measurement (in arXiv:1505.05245 and arXiv:2007.11150), r²SCAN put the d states of Zn and Cd 1.6 to 3.2 eV too high.", "Energies are from the Fermi level, and states are counted down to −12 eV, or −17 for Y 4d, Zn 3d and Al 3p. A shell may have gaps between its marks, so its centre is a mean and needn't be a level. Weight in a distant band can pull a mark far out, and the centre too.", "Densities of states are of both spins, and are converged to about 5%, except beside narrow peaks and in dips. Those at the Fermi level are averaged over about 0.1 eV, so beside a steep edge they take in its tail.", "The d shell of Y is wide enough to take in part of the neighbours' states, so its weight in the filled states and at the Fermi level can be too high."], "caution": "Some of these results are doubtful; see the notes after them.", "structure": {"cell": {"a": 4.418, "c": 22.653}, "sites": [["Y", "3a", 0, 0, 0], ["Pd", "6c", 0, 0, 0.131], ["Pd", "6c", 0, 0, 0.392], ["Zn", "6c", 0, 0, 0.248], ["Al", "3b", 0, 0, 0.5]], "relaxed_in": "r²SCAN", "starting_structure": "a calculated one from the Alexandria database"}, "values": {"filled_shells": {"Y 4d": {"electrons_per_atom": 2.1, "centre_eV": -2.93, "lower_mark_eV": -5.9, "upper_mark_eV": -0.4}, "Pd 4d": {"electrons_per_atom": 9.4, "centre_eV": -3.5, "lower_mark_eV": -5.1, "upper_mark_eV": -2.2}, "Zn 3d": {"electrons_per_atom": 10.0, "centre_eV": -7.45, "lower_mark_eV": -7.6, "upper_mark_eV": -6.9}, "Al 3p": {"electrons_per_atom": 2.5, "centre_eV": -3.74, "lower_mark_eV": -7.0, "upper_mark_eV": -0.5}}, "states_at_the_fermi_level_per_eV_per_atom": 0.39, "mean_states_per_eV_per_atom_in_ranges_from_the_fermi_level": {"−1.5 to 0 eV": 0.33, "−0.3 to 0 eV": 0.41, "0 to 0.3 eV": 0.35, "0 to 1.5 eV": 0.39}, "shares_at_the_fermi_level_percent": {"Pd 4d": 26, "Y 4d": 19, "Al 3p": 13, "Zn 3d": 1, "the rest": 42}, "states_at_the_fermi_level_per_eV_per_atom_of_its_element": {"Y 4d": 0.58, "Pd 4d": 0.2, "Zn 3d": 0.008, "Al 3p": 0.39}}, "ground_state": {"method": "r²SCAN", "program": "our DFT code", "energy_above_hull_meV_per_atom": 63, "magnetic_order": "none"}, "notes_on_the_results": {"notes": ["Within 1.5 eV of the Fermi level the density of states, per eV and atom and averaged over about 0.1 eV, is highest (0.46) at −0.45 eV. Within 1.5 eV of the Fermi level it is lowest (0.19) at −1.00 eV.", "The rest of the states lies in shells that aren't named, such as most elements' outer s, or in no orbital, as between the atoms. At the Fermi level it is so large that the named shells are a poor description. Most metals' empty p shells aren't projected on, so their neighbours' counts and shares take in part of that weight."]}, "run_times": {"this_property": ["Our DFT code, r²SCAN single point with density of states (8 atoms, 10×10×10 k-mesh, 17×17×17 k-mesh for the density of states): 22 s on 16 vCPUs (AMD EPYC)."]}}